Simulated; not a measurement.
{"series": "Guests making the same hops into vacancies of amorphous Ru₇₂B₂₈, in which only the guest changes", "guest": "Bi", "host": "amorphous Ru₇₂B₂₈", "what": "One Bi atom on a site of Ru, hopping into a vacancy of that site's element beside it. A real glass needn't diffuse by vacancies, which can close up, above all when it's warm.", "method": "Plane-wave PAW DFT in our DFT code, in neutral cells at the host's own lattice, with a Gaussian smearing of 0.1 eV and no vibrational terms. r²SCAN relaxed the atoms to about 0.025 eV/Å, and ran climbing-image elastic bands to 0.06, at the one k-point (¼, ¼, ¼) and without the program's default test that a top has only one unstable direction. Its energies are single points with a search for lower electronic states, on a shifted 2×2×2 mesh, with a smooth cutoff centred on 510 eV, and are extrapolated to no smearing. PBEsol and RPBE have the same structures, scaled to the host's volume in that functional, with no relaxation or search of their own, so a very low barrier can come out negative. They start from r²SCAN's state, or for a foreign guest from V to Ni afresh, with a moment on it.", "search": "The learned potential PET-MAD-S 1.6 tried 24 random vacancies, each with up to three of its nearest like atoms. 24 stayed open at both ends of a hop with a barrier, and each took its easiest such hop. r²SCAN ran 12 of them for the host's own atom, and these are among those that it confirmed. So they aren't a fair sample of all its sites, and probably favour that atom over a guest. A guest starts from that atom's band. The potential also relaxed three bowed paths for it, and r²SCAN ran the lowest that went another way, if that was about as low. Other neighbours' hops, and the vacancy's way back round the guest, weren't tried.", "definitions": "The substitution energy is that of exchanging a host atom for the guest, with both elements as reservoirs. It and the binding count from any lower state to which the host relaxed once its atom was put back (host_settled_by_eV). A vacancy's formation energy is against its own element too. The binding is positive where the guest makes the vacancy cheaper to form. The barrier is the path's top over its start. The activation over the host's own atom is the guest's barrier, less that atom's on the same hop and less the binding. An element's reference is its crystal, relaxed in each functional: rhombohedral Bi; hexagonal close-packed Ru. A rate is (kT/h) exp(−barrier/kT), with that prefactor assumed, for a guest that is already at the start. It ignores the hop back, and so is no rate of diffusion. Neighbours lie within 0.45 Å of the sum of the two covalent radii. Charges and volumes are Bader's, and are null where the program warned of unstable basins at or beside the guest, and for Be, whose charges proved erratic. Moments are Hirshfeld's, and in a host that is otherwise no magnet a small one on the cell alone may be an artefact. atoms_near lists those within 3.6 Å of the guest, by their x, y and z from it in Å. band is at the one k-point, and gives each image's distance of the guest from its start in Å, and its energy in eV. Of the other bands, an unfinished one was usually stopped as too high, so its top is no saddle, and one to no well ends under 0.05 eV below its top. band's_warnings are the program's own codes. estimated_change_at_a_relaxed_volume_eV comes from the pressures and the bulk modulus, and isn't included in any value.", "lab_check": "This missed its check. In 16 cases in Pd–Cu–Si and Fe–Ni–B glasses, changes between guests in the main method's mean activation over the host's own atom were set against those in measured activation energies of diffusion (as tabulated by Faupel et al., Rev. Mod. Phys., 2003). They were off by a mean of 0.92 eV, or 105% of their measured size, and 20 of the 45 over 0.3 eV had the right sign. No barrier, binding, substitution energy or vacancy's energy was checked by itself.", "known_errors": "Sites differ, and one guest's barriers in one host scatter by a median 60% of their mean. A missed path leaves a barrier too high. Twice as many bowed paths from another seed moved 48 barriers by a mean of 0.000 eV (0.0% of their mean size). Going from the one k-point to the mesh moved 1309 barriers of voids and vacancies by a mean of 0.05 eV (5% of their mean size), and a 3×3×3 mesh then moved 16 voids' barriers by a mean of 0.02 eV (1% of their mean size). VASP's r²SCAN, on the same structures, differed from 23 barriers by a mean of 0.005 eV (0.5% of their mean size). The test of a top's order left 13 voids' barriers unchanged, 12 of them in metallic glasses. Three more, in trial cells of nitrides, gave no comparison, as the repeat found a lower start. No larger cell was tried.", "the_host": {"cells": "3 periodic cells with no surface, chosen from four or five for a low energy and no strong Bragg peak, though so small a cell can be partly ordered or demixed. Learned potentials quenched them from the melt (NEP89, under 1 GPa, at about 10, 40 and 600 K/ps). The learned PET-MAD-S 1.6 annealed each briefly and kept whichever of 270 or more local disturbances, swaps of unlike atoms among them, lowered it, and r²SCAN relaxed it to about zero stress. Such a glass can still settle further, and a deposited film can be more porous, less pure or crystalline.", "atoms_in_a_cell": {"B": 30, "Ru": 78}, "in_r²SCAN_without_spin": {"density_g_cm3": 10.73, "one_cell's_rough_bulk_modulus_GPa": 310, "states_at_the_Fermi_level_per_eV_and_atom": 0.76, "mean_Bader_charges_e": {"B": -0.12, "Ru": 0.05}}}, "over_the_hops": {"on_Ru_sites": {"substitution_energy_eV": {"count": 4, "mean": {"r²SCAN": 2.17, "PBEsol": 2.03, "RPBE": 2.1}, "r²SCAN's_range": [1.91, 2.56], "r²SCAN's_standard_error": 0.14, "methods'_agreement_beyond_0.05_eV": {"on_each_member's_sign": {"agree": 4, "disagree": 0}, "on_each_pair's_order": {"agree": 5, "disagree": 0, "too_close_to_tell": 1}}}, "binding_to_the_vacancy_eV": {"count": 3, "mean": {"r²SCAN": 0.95, "PBEsol": 0.96, "RPBE": 0.91}, "r²SCAN's_range": [0.66, 1.23], "r²SCAN's_standard_error": 0.17, "methods'_agreement_beyond_0.05_eV": {"on_each_member's_sign": {"agree": 3, "disagree": 0}, "on_each_pair's_order": {"agree": 3, "disagree": 0}}}, "barrier_eV": {"count": 1, "mean": {"r²SCAN": 0.26, "PBEsol": 0.15, "RPBE": 0.26}, "methods'_agreement_beyond_0.05_eV": {"on_each_member's_sign": {"agree": 1, "disagree": 0}}}, "activation_over_the_host's_own_atom_eV": {"count": 1, "mean": {"r²SCAN": -2.1, "PBEsol": -2.18, "RPBE": -1.89}, "methods'_agreement_beyond_0.05_eV": {"on_each_member's_sign": {"agree": 1, "disagree": 0}}}}}, "hops": [{"hop": 1, "cell": 1, "between_sites_of": "Ru", "no_barrier": "From both sites the guest relaxed to within 1 Å of one place, so it makes no hop between them.", "no_binding": "The guest's places with and without the vacancy are 1.8 Å apart, so the difference between two sites might count as binding.", "doubts": ["At the start, the guest lies over 1 Å from its place in the hop of the host's own atom."], "substitution_energy_eV": {"r²SCAN": 2.09, "PBEsol": 2.02, "RPBE": 2.06}, "barrier_of_the_host's_own_atom_eV": {"r²SCAN": 0.53, "RPBE": 0.45}, "vacancy's_formation_energy_with_no_guest_eV": {"r²SCAN": 1.32, "PBEsol": 1.59, "RPBE": 1.26}, "in_r²SCAN": {"with_no_vacancy": {"distance_from_the_site_Å": 0.2, "neighbours": {"B": {"count": 1, "shortest_Å": 2.57, "mean_Å": 2.57}, "Ru": {"count": 9, "shortest_Å": 2.66, "mean_Å": 2.8}}, "charge_e": 0.48, "volume_Å³": 17.7, "moment_μB": 0.0}, "at_the_start": {"neighbours": {"B": {"count": 1, "shortest_Å": 2.71, "mean_Å": 2.71}, "Ru": {"count": 11, "shortest_Å": 2.77, "mean_Å": 2.99}}, "charge_e": 0.55, "volume_Å³": 19.5, "moment_μB": 0.0, "atoms_near": "B -0.18 1.87 1.95; Ru -1.22 1.56 -1.95; Ru -0.90 -1.27 -2.34; Ru 0.83 -0.31 2.74; Ru 1.95 -1.94 0.89; Ru 2.08 1.74 1.02; Ru -2.64 -1.16 -0.33; Ru 1.67 1.85 -1.66; B 0.05 -2.49 1.78; B -1.68 -2.25 1.24; Ru -0.46 -3.06 -0.29; Ru 0.10 3.14 0.19; Ru 1.49 -0.55 -2.77; B 2.14 -2.05 -1.32; Ru 3.18 -0.24 -0.72; B -2.05 2.70 -0.42"}}}, {"hop": 2, "cell": 1, "between_sites_of": "Ru", "no_barrier": "From both sites the guest relaxed to within 1 Å of one place, so it makes no hop between them.", "substitution_energy_eV": {"r²SCAN": 1.91, "PBEsol": 1.76, "RPBE": 1.87}, "binding_to_the_vacancy_eV": {"r²SCAN": 1.23, "PBEsol": 1.32, "RPBE": 1.23}, "barrier_of_the_host's_own_atom_eV": {"r²SCAN": 0.56, "PBEsol": 0.57, "RPBE": 0.46}, "vacancy's_formation_energy_with_no_guest_eV": {"r²SCAN": 1.85, "PBEsol": 2.08, "RPBE": 1.79}, "in_r²SCAN": {"with_no_vacancy": {"distance_from_the_site_Å": 0.1, "neighbours": {"B": {"count": 1, "shortest_Å": 2.68, "mean_Å": 2.68}, "Ru": {"count": 10, "shortest_Å": 2.6, "mean_Å": 2.81}}, "charge_e": 0.47, "volume_Å³": 17.1, "moment_μB": 0.0}, "at_the_start": {"neighbours": {"B": {"count": 1, "shortest_Å": 2.65, "mean_Å": 2.65}, "Ru": {"count": 9, "shortest_Å": 2.72, "mean_Å": 2.92}}, "charge_e": 0.58, "volume_Å³": 19.2, "moment_μB": 0.0, "atoms_near": "B -1.41 -1.55 -1.63; Ru -0.33 -1.05 2.49; Ru 2.05 1.66 -0.69; Ru 0.16 -0.20 -2.74; Ru -1.98 1.03 1.70; Ru 1.30 1.78 1.82; B 2.80 0.00 0.80; B -2.05 0.02 -2.11; Ru -2.92 -0.78 -0.26; Ru -2.09 1.96 -1.01; B 2.06 -1.57 1.74; Ru -1.40 -2.83 0.35; Ru -0.29 3.18 0.22; B 2.19 -0.65 -2.42; B -0.40 1.03 3.26"}}}, {"hop": 3, "cell": 2, "between_sites_of": "Ru", "no_barrier": "From both sites the guest relaxed to within 1 Å of one place, so it makes no hop between them.", "substitution_energy_eV": {"r²SCAN": 2.12, "PBEsol": 1.97, "RPBE": 2.11}, "binding_to_the_vacancy_eV": {"r²SCAN": 0.96, "PBEsol": 0.97, "RPBE": 0.92}, "barrier_of_the_host's_own_atom_eV": {"r²SCAN": 0.37, "PBEsol": 0.34, "RPBE": 0.35}, "vacancy's_formation_energy_with_no_guest_eV": {"r²SCAN": 1.36, "PBEsol": 1.6, "RPBE": 1.32}, "in_r²SCAN": {"with_no_vacancy": {"distance_from_the_site_Å": 0.1, "neighbours": {"Ru": {"count": 10, "shortest_Å": 2.63, "mean_Å": 2.75}}, "charge_e": 0.5, "volume_Å³": 16.5, "moment_μB": 0.0}, "at_the_start": {"neighbours": {"B": {"count": 1, "shortest_Å": 2.57, "mean_Å": 2.57}, "Ru": {"count": 9, "shortest_Å": 2.64, "mean_Å": 2.78}}, "charge_e": 0.54, "volume_Å³": 18.0, "moment_μB": 0.0, "atoms_near": "B -2.06 1.01 -1.15; Ru -0.44 -2.32 1.17; Ru 1.62 -0.67 2.02; Ru 2.08 0.38 -1.66; Ru -0.27 2.00 -1.89; Ru 1.63 -2.17 -0.57; Ru -1.73 2.14 0.63; Ru -2.69 -0.46 0.77; Ru 2.18 1.85 0.59; Ru 0.38 1.73 2.36; B 0.14 0.18 -3.12; B -1.88 0.94 2.33; B -2.80 -0.62 -1.37; Ru -0.81 -0.54 3.28"}}}, {"hop": 4, "cell": 3, "between_sites_of": "Ru", "doubts": ["Some of these results are doubtful; see the notes after them."], "barrier_eV": {"r²SCAN": 0.26, "PBEsol": 0.15, "RPBE": 0.26}, "end_over_start_eV": {"r²SCAN": 0.27, "PBEsol": 0.2, "RPBE": 0.28}, "substitution_energy_eV": {"r²SCAN": 2.56, "PBEsol": 2.35, "RPBE": 2.36}, "binding_to_the_vacancy_eV": {"r²SCAN": 0.66, "PBEsol": 0.59, "RPBE": 0.59}, "activation_over_the_host's_own_atom_eV": {"r²SCAN": -2.1, "PBEsol": -2.18, "RPBE": -1.89}, "barrier_of_the_host's_own_atom_eV": {"r²SCAN": 1.7, "PBEsol": 1.74, "RPBE": 1.56}, "vacancy's_formation_energy_with_no_guest_eV": {"r²SCAN": 1.11, "PBEsol": 1.45, "RPBE": 1.13}, "log10_of_the_hop's_rate_per_s": {"100 °C": {"r²SCAN": 9.4, "PBEsol": 10.9, "RPBE": 9.4, "spread": 1.5}, "400 °C": {"r²SCAN": 11.2, "PBEsol": 12.0, "RPBE": 11.2, "spread": 0.8}}, "in_r²SCAN": {"with_no_vacancy": {"distance_from_the_site_Å": 0.2, "neighbours": {"B": {"count": 1, "shortest_Å": 2.56, "mean_Å": 2.56}, "Ru": {"count": 10, "shortest_Å": 2.64, "mean_Å": 2.87}}, "charge_e": 0.57, "volume_Å³": 17.8, "moment_μB": 0.0}, "at_the_start": {"neighbours": {"B": {"count": 2, "shortest_Å": 2.48, "mean_Å": 2.59}, "Ru": {"count": 9, "shortest_Å": 2.58, "mean_Å": 2.92}}, "charge_e": 0.61, "volume_Å³": 18.9, "moment_μB": 0.0, "atoms_near": "B -0.40 0.99 -2.24; Ru -1.73 -0.76 1.76; Ru 0.79 2.29 -1.12; B 2.11 1.14 1.24; Ru 1.52 -2.11 -0.96; Ru -2.28 -1.37 -0.94; B 0.15 -1.58 2.43; Ru 2.31 -0.89 1.55; Ru -0.52 -2.86 0.60; Ru 2.90 0.60 -0.71; B 1.99 -0.62 -2.30; Ru 0.20 2.61 1.77; Ru 0.21 0.35 3.32; B -1.27 2.50 -1.98"}, "at_the_top": {"neighbours": {"B": {"count": 3, "shortest_Å": 2.62, "mean_Å": 2.67}, "Ru": {"count": 9, "shortest_Å": 2.63, "mean_Å": 2.9}}, "charge_e": 0.67, "volume_Å³": 18.6, "moment_μB": 0.0, "atoms_near": "B 1.26 0.07 -2.30; Ru -0.30 -1.86 1.84; Ru 2.28 1.07 -0.83; B 0.37 1.76 -1.97; B -2.38 0.92 0.90; Ru -1.03 -2.37 -0.90; Ru -0.86 0.54 2.67; Ru 1.60 1.63 1.80; Ru -0.85 -0.23 -2.79; Ru -1.64 2.11 -1.30; Ru -3.06 -0.17 -0.89; Ru 0.82 3.12 -0.29; B 3.18 0.17 1.05; B 1.81 -2.37 1.72; Ru -2.83 -1.04 1.66; Ru -1.50 2.90 1.25"}, "moving_most_across_the_top": "Ru, 4.7 Å from the guest", "at_the_end": {"neighbours": {"B": {"count": 3, "shortest_Å": 2.6, "mean_Å": 2.65}, "Ru": {"count": 9, "shortest_Å": 2.62, "mean_Å": 2.9}}, "charge_e": 0.68, "volume_Å³": 18.5, "moment_μB": 0.0}, "jump_Å": 1.69, "neighbours_left_behind": 6, "other_atoms_that_moved_over_1_Å": [], "band": [[0.0, 0.0], [0.1, 0.07], [0.2, 0.09], [0.3, 0.01], [0.5, 0.15], [0.8, 0.36], [1.1, 0.39], [1.6, 0.29], [1.7, 0.32], [1.7], [1.7, 0.4]], "other_bands'_tops_eV": ["0.41 (to no well)"], "moved_with_spin": false, "rise_in_the_cell's_pressure_from_start_to_top_GPa": -0.57, "estimated_change_at_a_relaxed_volume_eV": {"barrier": 0.03}}, "notes_on_the_results": {"doubts": ["The motion across the top is chiefly that of other atoms, so the barrier of the hopping atom's own step may differ.", "The end lies under 0.05 eV below the top, on the band or in the single points, so the guest may fall straight back.", "At the start, a host atom lies over 1 Å from its place in the hop of the host's own atom.", "At the end, a host atom lies over 1 Å from its place in the hop of the host's own atom."]}}], "run_times": ["r²SCAN relaxations and elastic bands in our DFT code, for a hop into a vacancy, 4 runs (107 atoms): 33 to 49 s each on one H200.", "searches for lower electronic states, and single points in r²SCAN, PBEsol and RPBE, in our DFT code, 4 runs (107 atoms): 2,518 to 3,201 s each on 16 vCPUs (AMD EPYC, Intel Xeon).", "a search for paths on the learned potential PET-MAD-S 1.6, 4 runs (107 atoms): 47 to 887 s each on 4 vCPUs (AMD EPYC).", "r²SCAN relaxations and elastic bands in our DFT code, for a hop into a vacancy, 4 runs (107 atoms): 16 to 69 s each on one H100.", "searches for lower electronic states, and single points in r²SCAN, PBEsol and RPBE, in our DFT code, 9 runs (107 to 108 atoms): 31 to 102 s each on one H100.", "r²SCAN relaxations in our DFT code, of a guest on the host's site, 4 runs (108 atoms): 175 to 292 s each on 8 vCPUs (AMD EPYC 9755).", "r²SCAN relaxation of an element's crystal in our DFT code, 2 runs (2 atoms): 12 to 18 s each on 8 vCPUs (AMD EPYC).", "PBEsol relaxation of an element's crystal in our DFT code, 2 runs (2 atoms): 9 to 12 s each on 8 vCPUs (AMD EPYC).", "RPBE relaxation of an element's crystal in our DFT code, 2 runs (2 atoms): 8 to 13 s each on 8 vCPUs (AMD EPYC).", "searches for lower electronic states, and single points in r²SCAN, PBEsol and RPBE, in our DFT code, 2 runs (108 atoms): 33 to 41 s each on one H200."]}